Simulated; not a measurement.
{"formula": "CaMg3SiN4", "space_group": "I4_1/a", "property": "point defect", "of": {"defect": "C on N's site", "site": ["N", "16f", 0.0539, 0.4289, 0.699]}, "method": {"name": "DD-RSH-CAM supercell at one k-point, with the atoms held where r²SCAN left them after a search in PBEsol, and corrected for its size", "program": "VASP 6.6.1, with our DFT code for the band gap and the permittivities, and pydefect 0.10.1 for the correction", "known_error": "Four deep acceptors' levels were 0.4 to 1.2 eV deeper than measured."}, "notes": ["Each charge's spin was chosen at a k-point that splits degenerate levels, and in PBEsol unless another came close there, so a higher one may be the true one. Only the nearest neighbours are listed, so longer bonds may be left out.", "The remaining notes are on the crystal's structure and ground state.", "The gap in r²SCAN is typically 20 to 30% too narrow, by our tests."], "structure": {"origin_choice": 2, "cell": {"a": 11.376, "c": 13.413}, "sites": [["Ca", "16f", 0.2255, 0.0148, 0.4037], ["Mg", "16f", 0.0067, 0.3841, 0.3221], ["Mg", "16f", 0.0155, 0.0886, 0.0605], ["Mg", "16f", 0.0294, 0.094, 0.5612], ["Si", "16f", 0.0399, 0.0693, 0.8032], ["N", "16f", 0.0398, 0.3992, 0.9137], ["N", "16f", 0.0539, 0.4289, 0.699], ["N", "16f", 0.0877, 0.4226, 0.1843], ["N", "16f", 0.0992, 0.42, 0.4537]], "relaxed_in": "r²SCAN", "starting_structure": "a measured one from the Crystallography Open Database"}, "values": {"host_band_gap_eV": 4.36, "stable_charges": [1, 0, -1], "transition_levels": [{"charges": "+1/0", "above_valence_band_eV": 1.41, "below_conduction_band_eV": 2.95}, {"charges": "0/-1", "above_valence_band_eV": 2.09, "below_conduction_band_eV": 2.27}]}, "ground_state": {"method": "r²SCAN", "program": "our DFT code", "energy_above_hull_meV_per_atom": 0, "magnetic_order": "none"}, "notes_on_the_results": {"notes": ["Charges from +1 to −1 were calculated, in a supercell of 72 atoms whose images lie 10.5 Å apart. There, at one mean-value k-point, away from Γ, VASP relaxed eleven defect structures with PBEsol, and then, with r²SCAN, the best at each charge that the defect held. A relaxation stops, often at its first step in the second functional, once it is predicted to gain under 4 meV more in the first or 8 meV in the second, and that gain is counted. One that runs out of steps may have up to 50 meV left. The size correction (after Kumagai and Oba) uses a static permittivity of 12.6 to 15.0 by axis. Of three sites it is on the one that is lowest at a charge of −1, by 0.19 and 0.20 eV in PBEsol. Its other charges were started only there, and on another site its levels may differ. Of the four sites that N has, only three were calculated.", "VASP then ran DD-RSH-CAM on three of the defect's structures and on the perfect cell, with the atoms held. Those are the states that were stable in r²SCAN or might become so, and the hybrid hasn't tested any other charge. The valence-band top is the perfect cell's highest level, moved by r²SCAN's step from its k-point to the true top, and the gap of 4.4 eV is DD-RSH-CAM's by our DFT code. DD-RSH-CAM's share of exact exchange falls from 100% at short range to 22% at long range, which is the inverse of the crystal's electronic permittivity, and is half way between at 0.4 Å.", "As the Fermi level rises through the gap, the defect's charge goes from +1 to 0, then −1. (+1/0) lies 1.41 eV above the valence-band top and 2.95 eV below the conduction-band bottom. (0/−1) lies 2.09 eV above the valence-band top and 2.27 eV below the conduction-band bottom.", "Counting from the valence-band top, the study from r²SCAN's energies, in HSE06's gap of 3.7 eV, has (+1/0) at 0.95 eV; (0/−1) at 1.66 eV. That puts (+1/0) 2.76 eV and (0/−1) 2.04 eV below HSE06's conduction-band bottom.", "At a charge of −1, it has 1 Si at 1.81 Å, 3 Mg at 2.09 to 2.22 Å and 1 Ca at 2.52 Å, where N had 1 Si at 1.76 Å, 3 Mg at 2.06 to 2.25 Å and 1 Ca at 2.58 Å. At a charge of 0, with one unpaired electron and 58% of the atoms' spin on one C, it has 1 Si at 1.84 Å, 3 Mg at 2.13 to 2.29 Å and 1 Ca at 2.61 Å, where N had 1 Si at 1.76 Å, 3 Mg at 2.06 to 2.25 Å and 1 Ca at 2.58 Å. At a charge of +1, with two unpaired electrons and 59% of the atoms' spin on one C, it has 1 Si at 1.86 Å, 3 Mg at 2.17 to 2.44 Å and 1 Ca at 2.77 Å, where N had 1 Si at 1.76 Å, 3 Mg at 2.06 to 2.25 Å and 1 Ca at 2.58 Å."]}, "run_times": {"this_property": ["Our DFT code, r²SCAN DFPT permittivity and Born charges with their ground state (72 atoms, 16 k-points, further k-points of its own for the field's response): 48 s on 16 vCPUs (AMD EPYC).", "Our DFT code, RPA@r²SCAN dielectric matrix at one q-point with its ground state (72 atoms, 1 k-point, 3,621 empty bands, 100 eV screening cutoff): 4.5 min on 16 vCPUs (AMD EPYC).", "Our DFT code, DD-RSH-CAM single point (72 atoms, 2×2×2 k-mesh): 3.9 min on 32 vCPUs (AMD EPYC).", "Our DFT code, DD-RSH-CAM's screened stand-in single point with band energies (72 atoms, 2×2×2 k-mesh, bands at 1 k-point): 3.5 min on 32 vCPUs (AMD EPYC).", "Our DFT code, r²SCAN single point (72 atoms, 16 k-points): 9 s on 16 vCPUs (AMD EPYC).", "Our DFT code, HSE06 single point with band energies (72 atoms, 2×2×2 k-mesh, bands at 1 k-point): 2.9 min on 32 vCPUs (AMD EPYC).", "Our DFT code, r²SCAN single point with band energies (72 atoms, 3×3×3 k-mesh, bands at 4 k-points): 15 s on 16 vCPUs (AMD EPYC).", "Our DFT code, r²SCAN DFPT Γ-point phonons, permittivity and Born charges with their ground state (72 atoms, 16 k-points, further k-points of its own for the field's response): 6.1 min on 16 vCPUs (AMD EPYC).", "pydefect, finite-size charge corrections, 13 runs: 2 s each on 4 vCPUs, summing to 26 s.", "Its runs, timed or not, include those on the perfect crystal, and the semilocal search for the defect's structures."]}}